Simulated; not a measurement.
{"formula": "Rb2WCl6", "space_group": "C2/m", "property": "band gap and magnetic moments under pressure", "method": {"name": "r²SCAN+U+rVV10 (U = 3 eV on W), from cells of slightly less and more volume with the shape and atoms relaxed, at 0 K", "program": "dft", "known_error": "In our tests of r²SCAN on nine mostly stiff crystals without moments, the gap's dE/d ln V was on average 1.0 eV from the measured one and its dE/dP 7 meV per GPa, though a soft crystal's error per GPa can be many times that, and those tests say nothing of a magnet's slopes."}, "notes": ["The slopes leave out spin–orbit coupling, which can change them.", "The remaining notes are on the crystal's structure and ground state.", "The magnetic orders were compared without spin–orbit coupling, which is strong on W, and can change which is lowest.", "r²SCAN+U+rVV10 can choose the wrong magnetic order, or give one to a crystal that really has none.", "With a U, an order of the d orbitals can distort a crystal far more than it really does."], "caution": "Some of these results are doubtful; see the notes after them.", "values": {"gap_slope_with_pressure_meV_per_GPa": null, "gap_slope_with_log_volume_eV": null, "least_direct_gap_slope_with_log_volume_eV": null, "log_moment_slope_with_log_volume": null, "hydrostatic_bulk_modulus_GPa": null}, "structure": {"cell": {"a": 12.179, "b": 6.978, "c": 6.996, "beta": 124.64}, "sites": [["Rb", "4i", 0.2501, 0, 0.7505], ["W", "2a", 0, 0, 0], ["Cl", "4i", 0.2401, 0, 0.2405], ["Cl", "8j", 0.0001, 0.242, 0.2423]], "relaxed_in": "r²SCAN+U+rVV10 (U = 3 eV on W)", "starting_structure": "a measured one from the Crystallography Open Database"}, "ground_state": {"method": "r²SCAN+U+rVV10", "program": "dft", "energy_above_hull_meV_per_atom": 0, "band_gap_eV": 1.64, "band_gap_with_spin_orbit_eV": 1.66, "magnetic_order": "antiferromagnetic"}, "notes_on_the_results": {"notes": ["Under pressure the cell has a strain that costs next to nothing, so no slope is given.", "Its elastic constants didn't settle whether the structure is mechanically stable, and these results are for it with its symmetry kept.", "The remaining notes are on the crystal's structure and ground state.", "The crystal's structure is within 0.1 Å of space group Fm-3m.", "The crystal's relaxation began in space group Fm-3m with 9 atoms in the primitive cell, and didn't keep that symmetry.", "The spins lie 7.0 Å or more apart and hardly couple, so they would be paramagnetic at all but the lowest temperatures.", "The gap in r²SCAN+U+rVV10 may be too narrow, but a U on Mo or W can also open a gap in a crystal that is really a metal."]}, "run_times": {"this_property": ["r²SCAN+U+rVV10 relaxation in a fixed cell, 5 runs (18 atoms, 90 k-points, spin-polarised): from 24 s (1 step) to 56 s (4 steps) on 16 vCPUs (AMD EPYC), summing to 3.6 min."]}}